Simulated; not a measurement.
{"formula": "Rb2Ba2IrO6", "space_group": "C2/m", "property": "magnetic ordering temperature, exchange couplings and magnons", "method": {"name": "r²SCAN fit to collinear orders' energies, with a classical Monte Carlo", "program": "The DFT code and UppASD 6.0.2", "known_error": "On insulators in our tests, it came within a quarter of the measured ordering temperature for 8 of 17, and was mostly too high."}, "notes": ["These values belong to the calculated collinear order, which may well not be the real one, and another order would have others.", "The couplings are from the energies of collinear orders, with the relaxed crystal held. 10 runs were made, in cells of up to 22 atoms. The k-meshes have 24 to 32 points.", "They are fitted to E = −Σ J e·e over pairs of unit vectors, so a positive J favours parallel spins. There are 5 couplings, out to 8.6 Å, which take in those of longer bonds. They have as many terms as there are energies, so nothing tests the fit.", "The model leaves out anisotropy, which can hold a collinear order against a small gain.", "The Curie–Weiss temperature is much rougher than an ordering temperature, and can have the wrong sign where couplings compete.", "A coupling's neighbours are the number of such pairs that an atom of its first site has, on average.", "With the same couplings, quantum spins S would have mean-field and Curie–Weiss temperatures (S + 1)/S times as large as these classical ones.", "The values leave out spin–orbit coupling.", "The remaining notes are on the crystal's structure and ground state.", "With spin–orbit coupling a gap in r²SCAN is usually too narrow, so it needn't be nearer the real one than the gap without.", "The magnetic orders were compared without spin–orbit coupling, which is strong on Ir, and can change which is lowest.", "r²SCAN can choose the wrong magnetic order, or give one to a crystal that really has none."], "caution": "Some of these results are doubtful; see the notes after them.", "values": {"neel_temperature_K": null, "mean_field_temperature_K": null, "curie_weiss_temperature_K": -57, "model_keeps_the_order": false, "magnon_bandwidth_meV": null, "mean_spins_with_what_they_induce_μB": {"Ir": 3.0}, "chief_couplings": [{"pair": "Ir–Ir", "distance_Å": 6.27, "neighbours": 4, "spins": "half opposed", "J_meV": -1.48}, {"pair": "Ir–Ir", "distance_Å": 6.47, "neighbours": 2, "spins": "opposed", "J_meV": -2.52}, {"pair": "Ir–Ir", "distance_Å": 6.75, "neighbours": 2, "spins": "opposed", "J_meV": -1.68}, {"pair": "Ir–Ir", "distance_Å": 8.06, "neighbours": 2, "spins": "parallel", "J_meV": -0.23}, {"pair": "Ir–Ir", "distance_Å": 8.58, "neighbours": 4, "spins": "half opposed", "J_meV": 0.01}]}, "structure": {"cell": {"a": 6.472, "b": 10.736, "c": 6.751, "beta": 104.88}, "sites": [["Rb", "4g", 0, 0.1589, 0], ["Ba", "4h", 0, 0.3386, 0.5], ["Ir", "2c", 0, 0, 0.5], ["O", "4i", 0.1954, 0, 0.3202], ["O", "8j", 0.1744, 0.1309, 0.6658]], "relaxed_in": "r²SCAN", "starting_structure": "a calculated one from the Alexandria database"}, "ground_state": {"method": "r²SCAN", "program": "dft", "energy_above_hull_meV_per_atom": 56, "magnetic_order": "antiferromagnetic"}, "notes_on_the_results": {"notes": ["All of one atom's couplings add up to: Ir +7.96 meV. In such a sum each counts as positive where it favours this order. In the model, parallel spins lie 11 meV per spin above this order, with the structure held.", "Cooled in UppASD, the model ends in a spiral or canted state, 0.48 meV per spin below this order. That gain is 10.9% of the cooled state's energy. In that state the Ir–Ir pairs at 6.27 Å that are parallel in this order have a mean cosine of −0.31, and the Ir–Ir pairs at 6.27 Å that are opposed in this order have a mean cosine of −0.38.", "In a classical Monte Carlo (UppASD) the cooled state orders at 19 K, against 34 K in mean field. Since that state isn't the collinear order that was calculated, neither of its temperatures is given as a value.", "The remaining notes are on the crystal's structure and ground state.", "Without a U, the gap in r²SCAN of a compound with moments on an open d shell can be several times too narrow."]}, "run_times": {"this_property": ["r²SCAN single point, 8 runs (22 atoms, spin-polarised): from 5 s (24 k-points) to 9 s (30 k-points) on 16 vCPUs (AMD EPYC), summing to 49 s.", "r²SCAN single point, 2 runs (22 atoms, 24 k-points, spin-polarised): 10 to 18 s each on 4 vCPUs (AMD EPYC).", "UppASD, classical Heisenberg Monte Carlo temperature scan with the model's ground state (2 spins and 14 couplings per cell, supercells of some thousands of spins): 20 s on 16 vCPUs (AMD EPYC).", "Together these used 20 vCPU-minutes."]}}